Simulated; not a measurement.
{"material": "Pnma NiGe(001) on R-3m Bi₃Se₄(0001)", "family": "joints between two conductors", "design": {"substrate": "Bi3Se4", "film": "NiGe", "fit": 1}, "method": "One abrupt interface between two stoichiometric slabs in vacuum, at 0 K, with the film strained to the substrate. Indices are on the axes of each space group's standard setting. Each crystal was relaxed beforehand in r²SCAN+rVV10 in VASP. The learned potential PET-MAD ranked its faces and endings, and with D3 chose the arrangement, and but for magnetic metals and some other magnets set the film's thinning and inner displacements and each slab's far face, which DFT holds as they are. r²SCAN+rVV10 in our DFT code (PAW, 480 eV, dipole correction) relaxed up to 6 Å on each side of the interface, and the same atoms of each slab alone, for up to three pairs of endings. The values are those of the pair with the highest work of separation less the cost of its two cuts, which is the potential's less what the bare slabs gain in DFT.", "check_against_measurements": {"summary": "The works were compared with published values for 30 pairs. The 6 pairs of solid elements, whose values rest on estimated surface energies, were 0.27 J/m² off (root mean square), but the 24 of a metal on a carbide, nitride or boride, mostly measured as liquid drops and then raised by 28% (the median by which the solid metals' calculated surface energies exceed their liquids' measured surface tensions), were 1.3 J/m² too high on average, and their differences hardly beat predicting none (1.15 against 1.26 J/m²). The work functions of 41 faces, nearly all of elements, were 0.31 eV off, and 0.11 eV too low on average. Works between other compounds, and the distance, are unchecked. About a fifth of the library was added after this comparison: most of its magnets, ordered alloys and semimetals, every crystal of over 24 atoms, and those with Pr, Nd or a noble gas.", "properties": {"work of separation": {"bar": "missed, with an error in a change of 1.18 J/m², against a bar of 0.45 and 1.44 for predicting no change", "least_change_taken_as_resolved": "1.45 J/m²"}, "contact potential": {"bar": "missed, with an error in a change of 0.41 eV, against a bar of 0.30 and 0.82 for predicting no change", "least_change_taken_as_resolved": "0.45 eV"}}}, "warnings": ["Nothing tests how far the two crystals would react in time, or whether this interface could be grown. Other faces, endings or oxygen contents can give very different values."], "caution": "Some of these results are doubtful; see the notes after them.", "substrate": {"formula": "Bi3Se4", "space_group": "R-3m", "lattice_lengths_A": [4.327, 4.327, 37.874], "face": "(0001)", "cells_in_the_ending": 1, "outer_planes_before_relaxing": "Se, Bi at 1.4 Å", "on_the_relaxed_bare_face": "each element's outermost atom lies at a depth of 0.0 Å for Se and 0.6 Å for Bi", "bare_work_function_eV": 4.91}, "film": {"formula": "NiGe", "space_group": "Pnma", "lattice_lengths_A": [5.315, 3.426, 5.777], "face": "(001)", "cells_in_the_ending": 1, "outer_planes_before_relaxing": "Ge, Ni at 0.6 Å, Ni at 1.3 Å, Ge at 1.9 Å", "on_the_relaxed_bare_face": "each element's outermost atom lies at a depth of 0.0 Å for Ge and 0.7 Å for Ni", "note": "The lattice lengths are the unstrained crystal's, and the bare levels the strained film's.", "bare_work_function_eV": 4.55}, "fit": "7 cells of NiGe(001) on 8 of Bi₃Se₄(0001), with [130] along [41-50], in 129.7 Å² and 168 atoms; the film is strained by +3.0% and −1.2% in the plane and −0.9% along its normal", "values": {"work_of_separation_J_per_m2": 1.25, "shortest_distance_across_A": 2.35, "contact_potential_eV": -0.36}, "standard_errors": {}, "definitions": {"work_of_separation_J_per_m2": "The energy to part the interface into two relaxed slabs, with the film still strained.", "shortest_distance_across_A": "The shortest distance between an atom of the substrate and one of the film.", "contact_potential_eV": "The film's work function less the substrate's, on the bare faces that join."}, "search": ["the learned potential PET-MAD, with D3's dispersion, relaxed 32 placings, and has a work of separation of 1.24 J/m² for this one", "Bi₃Se₄ ends, before relaxing and in one cell of its face, in Se, Bi at 1.4 Å", "NiGe ends, before relaxing and in one cell of its face, in Ge, Ni at 0.6 Å, Ni at 1.3 Å, Ge at 1.9 Å"], "other_endings": [], "bonding": "shortest distance across 2.35 Å (Ni–Se, the film's atom first); contacts within 1.17 times their covalent radii and 0.7 Å of both atoms' shortest: Ni–Se 5.4 per nm² at 2.35–2.62 Å, Ge–Se 2.3 per nm² at 2.54–2.57 Å, Ni–Bi 0.8 per nm² at 2.65 Å, Ge–Bi 3.1 per nm² at 2.74–2.80 Å", "structure": {"cell_A": [[-2.164, 11.242, 0.0], [-10.818, -3.747, 0.0], [0.0, 0.0, 35.84]], "symbols": "Se Bi Se Bi Se Bi Se Se Bi Se Bi Se Bi Se Se Bi Se Bi Se Bi Se Se Bi Se Bi Se Bi Se Se Bi Se Bi Se Bi Se Se Bi Se Bi Se Bi Se Se Bi Se Bi Se Bi Se Se Bi Se Bi Se Bi Se Ge Ni Ni Ge Ge Ni Ni Ge Ge Ni Ni Ge Ge Ni Ni Ge Ge Ni Ni Ge Ge Ni Ni Ge Ge Ni Ni Ge Ge Ni Ni Ge Ge Ni Ni Ge Ge Ni Ni Ge Ge Ni Ni Ge Ge Ni Ni Ge Ge Ni Ni Ge Ge Ni Ni Ge Ge Ni Ni Ge Ge Ni Ni Ge Ge Ni Ni Ge Ge Ni Ni Ge Ge Ni Ni Ge Ge Ni Ni Ge Ge Ni Ni Ge Ge Ni Ni Ge Ge Ni Ni Ge Ge Ni Ni Ge Ge Ni Ni Ge Ge Ni Ni Ge Ge Ni Ni Ge Ge Ni Ni Ge", "substrate_atoms": 56, "positions_from_the_learned_potential_A": [[-6.49, 3.75, 6.7], [-8.65, 2.5, 8.09], [-6.49, 1.25, 10.08], [-8.65, -0.0, 11.71], [-8.65, 2.49, 13.24], [-6.58, 1.16, 15.48], [-8.74, -0.16, 16.53], [-8.66, 7.5, 6.7], [-10.82, 6.25, 8.09], [-8.65, 5.0, 10.08], [-10.82, 3.75, 11.71], [-10.82, 6.23, 13.24], [-7.15, 4.85, 16.37], [-9.9, 4.47, 17.06], [-2.17, 3.75, 6.7], [-4.33, 2.5, 8.09], [-2.16, 1.25, 10.08], [-4.33, -0.0, 11.71], [-4.33, 2.48, 13.24], [-1.94, 0.41, 16.31], [-4.89, -0.25, 17.14], [-4.33, 7.5, 6.7], [-6.49, 6.25, 8.09], [-4.33, 5.0, 10.08], [-6.49, 3.75, 11.71], [-6.48, 6.3, 13.23], [-3.68, 5.53, 16.88], [-6.67, 2.62, 17.83], [-4.33, 0.0, 6.7], [-6.49, -1.25, 8.09], [-6.49, 8.74, 10.08], [-8.65, 7.49, 11.71], [-6.51, -1.21, 13.25], [-6.57, 8.89, 15.34], [-8.64, 7.56, 16.53], [-8.66, 0.0, 6.7], [-10.82, -1.25, 8.09], [-8.65, -2.5, 10.08], [0.0, 0.0, 11.71], [-10.8, -1.26, 13.27], [-8.66, -2.54, 15.13], [-12.27, 7.54, 17.1], [-10.82, 3.75, 6.7], [-2.16, 6.25, 8.09], [-10.82, 1.25, 10.08], [-2.16, 3.75, 11.71], [-2.17, 6.23, 13.16], [-11.17, 1.88, 16.34], [-1.78, 2.99, 17.17], [-0.0, 0.0, 6.7], [-4.33, 9.99, 8.09], [-2.16, 8.74, 10.08], [-4.33, 7.49, 11.71], [-4.31, 9.96, 13.22], [-1.93, 8.34, 16.25], [-4.84, 8.12, 17.31], [-8.78, 5.66, 29.14], [-8.91, 3.42, 28.61], [-6.81, 4.98, 28.02], [-6.6, 7.27, 27.53], [-8.15, 3.97, 26.41], [-7.93, 6.27, 25.87], [-5.79, 7.86, 25.21], [-6.02, 5.55, 24.6], [-8.78, 5.68, 23.6], [-8.99, 3.37, 23.01], [-6.86, 4.97, 22.36], [-6.6, 7.29, 21.75], [-8.18, 3.98, 20.71], [-8.01, 6.29, 20.23], [-5.85, 7.83, 19.47], [-6.2, 5.53, 18.93], [-4.45, 8.87, 29.14], [-4.58, 6.64, 28.61], [-2.48, 8.19, 28.02], [-2.28, 10.48, 27.53], [-3.82, 7.18, 26.41], [-3.61, 9.48, 25.87], [-12.28, 7.32, 25.21], [-1.7, 8.77, 24.6], [-4.44, 8.88, 23.61], [-4.68, 6.57, 23.0], [-2.52, 8.17, 22.37], [-2.26, 10.48, 21.76], [-3.9, 7.16, 20.74], [-3.58, 9.41, 20.22], [-12.39, 7.32, 19.48], [-12.49, 4.98, 18.95], [-6.61, 2.99, 29.14], [-6.74, 0.75, 28.61], [-4.64, 2.3, 28.02], [-4.44, 4.59, 27.53], [-5.99, 1.29, 26.41], [-5.77, 3.6, 25.87], [-3.63, 5.18, 25.21], [-3.86, 2.88, 24.6], [-6.6, 2.98, 23.6], [-6.81, 0.66, 22.99], [-4.69, 2.28, 22.34], [-4.48, 4.59, 21.74], [-6.05, 1.2, 20.73], [-5.82, 3.5, 20.16], [-3.86, 5.22, 19.47], [-3.65, 2.98, 19.05], [-2.29, 6.2, 29.14], [-2.42, 3.96, 28.61], [-11.13, 1.76, 28.02], [-10.93, 4.06, 27.53], [-1.66, 4.5, 26.41], [-1.44, 6.81, 25.87], [-10.12, 4.65, 25.21], [-10.35, 2.34, 24.6], [-2.29, 6.2, 23.61], [-2.52, 3.9, 22.98], [-11.21, 1.74, 22.34], [-10.92, 4.06, 21.74], [-1.72, 4.5, 20.62], [-1.57, 6.83, 20.26], [-10.14, 4.48, 19.46], [-10.58, 2.18, 18.99], [-4.45, 0.31, 29.14], [-6.74, 9.31, 28.61], [-2.48, -0.38, 28.02], [-2.28, 1.92, 27.53], [-5.99, 9.85, 26.41], [-3.61, 0.92, 25.87], [-1.46, 2.5, 25.21], [-1.7, 0.2, 24.6], [-4.43, 0.32, 23.61], [-6.82, 9.26, 22.99], [-2.52, -0.39, 22.35], [-2.25, 1.93, 21.76], [-5.96, 9.88, 20.65], [-3.68, 0.99, 20.2], [-1.37, 2.42, 19.55], [-1.8, 0.12, 19.04], [-10.94, -0.23, 29.14], [-0.25, 1.28, 28.61], [-8.97, -0.91, 28.02], [-8.77, 1.38, 27.53], [-10.32, -1.92, 26.41], [-10.1, 0.38, 25.87], [-7.95, 1.97, 25.21], [-8.19, -0.34, 24.6], [-10.93, -0.23, 23.59], [-0.32, 1.21, 23.0], [-8.97, -0.95, 22.36], [-8.78, 1.38, 21.81], [-10.26, -1.96, 20.71], [-10.09, 0.32, 20.26], [-8.12, 1.95, 19.55], [-8.17, -0.33, 19.0], [-8.78, -2.9, 29.14], [-11.07, 6.1, 28.61], [-8.97, 7.65, 28.02], [-6.6, -1.29, 27.53], [-10.32, 6.64, 26.41], [-7.93, -2.29, 25.87], [-5.79, -0.71, 25.21], [-8.19, 8.23, 24.6], [-8.76, -2.92, 23.61], [-11.15, 6.03, 22.97], [-9.04, 7.63, 22.32], [-6.57, -1.31, 21.72], [-10.37, 6.59, 20.58], [-7.91, -2.34, 20.14], [-5.77, -0.77, 19.36], [-8.19, 8.19, 18.93]], "relaxed_positions_A": [[-6.49, 3.75, 6.7], [-8.65, 2.5, 8.09], [-6.49, 1.25, 10.08], [-8.65, 0.0, 11.71], [-8.64, 2.48, 13.26], [-6.61, 1.19, 15.42], [-8.73, -0.17, 16.51], [-8.66, 7.5, 6.7], [-10.82, 6.25, 8.09], [-8.65, 5.0, 10.08], [-10.82, 3.75, 11.71], [-10.8, 6.22, 13.25], [-6.8, 4.86, 16.32], [-9.88, 4.51, 17.01], [-2.17, 3.75, 6.7], [-4.33, 2.5, 8.09], [-2.16, 1.25, 10.08], [-4.33, 0.0, 11.71], [-4.34, 2.46, 13.27], [-2.05, 0.42, 16.31], [-4.95, -0.25, 17.12], [-4.33, 7.5, 6.7], [-6.49, 6.25, 8.09], [-4.33, 5.0, 10.08], [-6.49, 3.75, 11.71], [-6.48, 6.3, 13.25], [-3.72, 5.6, 16.89], [-6.65, 2.62, 17.85], [-4.33, 0.0, 6.7], [-6.49, -1.25, 8.09], [-6.49, 8.74, 10.08], [-8.65, 7.49, 11.71], [-6.5, -1.22, 13.27], [-6.59, 8.87, 15.35], [-8.64, 7.52, 16.52], [-8.66, 0.0, 6.7], [-10.82, -1.25, 8.09], [-8.65, -2.5, 10.08], [0.0, 0.0, 11.71], [-10.8, -1.27, 13.28], [-8.63, -2.55, 15.14], [-12.34, 7.59, 17.09], [-10.82, 3.75, 6.7], [-2.16, 6.25, 8.09], [-10.82, 1.25, 10.08], [-2.16, 3.75, 11.71], [-2.16, 6.22, 13.2], [-10.99, 2.05, 16.24], [-1.9, 2.99, 17.15], [-0.0, 0.0, 6.7], [-4.33, 9.99, 8.09], [-2.16, 8.74, 10.08], [-4.33, 7.49, 11.71], [-4.31, 9.95, 13.24], [-1.77, 8.43, 16.17], [-4.82, 8.21, 17.34], [-8.78, 5.68, 29.14], [-8.91, 3.44, 28.61], [-6.81, 4.99, 28.02], [-6.6, 7.29, 27.53], [-8.15, 3.98, 26.41], [-7.93, 6.29, 25.87], [-5.79, 7.88, 25.2], [-6.02, 5.57, 24.59], [-8.77, 5.69, 23.6], [-9.0, 3.38, 23.01], [-6.85, 4.97, 22.36], [-6.59, 7.3, 21.74], [-8.17, 3.99, 20.7], [-7.99, 6.29, 20.22], [-5.86, 7.87, 19.48], [-6.14, 5.55, 18.96], [-4.45, 8.89, 29.14], [-4.58, 6.65, 28.61], [-2.48, 8.21, 28.02], [-2.28, 10.5, 27.53], [-3.83, 7.2, 26.41], [-3.61, 9.5, 25.87], [-12.28, 7.34, 25.2], [-1.7, 8.78, 24.59], [-4.43, 8.89, 23.59], [-4.67, 6.58, 23.01], [-2.51, 8.18, 22.36], [-2.25, 10.49, 21.75], [-3.91, 7.16, 20.74], [-3.59, 9.42, 20.23], [-12.46, 7.33, 19.48], [-12.5, 4.97, 18.94], [-6.61, 3.0, 29.14], [-6.74, 0.77, 28.61], [-4.64, 2.32, 28.02], [-4.44, 4.61, 27.53], [-5.99, 1.31, 26.41], [-5.77, 3.61, 25.87], [-3.63, 5.2, 25.2], [-3.86, 2.89, 24.59], [-6.6, 3.0, 23.6], [-6.81, 0.66, 23.01], [-4.7, 2.3, 22.34], [-4.46, 4.6, 21.75], [-6.08, 1.21, 20.73], [-5.78, 3.5, 20.16], [-3.82, 5.2, 19.51], [-3.64, 2.98, 19.05], [-2.29, 6.22, 29.14], [-2.42, 3.98, 28.61], [-11.14, 1.78, 28.02], [-10.93, 4.08, 27.53], [-1.66, 4.52, 26.41], [-1.44, 6.83, 25.87], [-10.12, 4.66, 25.2], [-10.35, 2.36, 24.59], [-2.27, 6.21, 23.6], [-2.51, 3.91, 22.99], [-11.2, 1.75, 22.34], [-10.91, 4.07, 21.71], [-1.69, 4.49, 20.61], [-1.56, 6.82, 20.25], [-10.15, 4.47, 19.44], [-10.59, 2.17, 18.95], [-4.45, 0.33, 29.14], [-6.74, 9.33, 28.61], [-2.48, -0.36, 28.02], [-2.28, 1.94, 27.53], [-5.99, 9.87, 26.41], [-3.61, 0.94, 25.87], [-1.46, 2.52, 25.2], [-1.7, 0.22, 24.59], [-4.43, 0.33, 23.61], [-6.82, 9.26, 22.99], [-2.52, -0.37, 22.35], [-2.25, 1.94, 21.76], [-5.97, 9.9, 20.65], [-3.73, 1.01, 20.23], [-1.36, 2.39, 19.55], [-1.87, 0.11, 19.06], [-10.94, -0.21, 29.14], [-0.25, 1.3, 28.61], [-8.97, -0.89, 28.02], [-8.77, 1.4, 27.53], [-10.32, -1.9, 26.41], [-10.1, 0.4, 25.87], [-7.95, 1.99, 25.2], [-8.19, -0.32, 24.59], [-10.92, -0.21, 23.59], [-0.32, 1.22, 23.0], [-8.98, -0.93, 22.36], [-8.77, 1.39, 21.8], [-10.25, -1.95, 20.71], [-10.09, 0.34, 20.26], [-8.13, 1.97, 19.55], [-8.19, -0.32, 19.0], [-8.78, -2.89, 29.14], [-11.07, 6.12, 28.61], [-8.97, 7.67, 28.02], [-6.6, -1.28, 27.53], [-10.32, 6.66, 26.41], [-7.93, -2.27, 25.87], [-5.79, -0.69, 25.2], [-8.19, 8.25, 24.59], [-8.75, -2.91, 23.6], [-11.15, 6.03, 22.97], [-9.04, 7.63, 22.31], [-6.57, -1.3, 21.73], [-10.37, 6.61, 20.54], [-7.92, -2.3, 20.16], [-5.78, -0.77, 19.38], [-8.22, 8.18, 18.94]], "largest_force_eV_per_A": 0.029}, "notes_on_the_results": {"warnings": ["The joined cell has rearranged, moving an atom of Bi in Bi₃Se₄ by 2.1 Å, and another search could end elsewhere.", "The crystals have begun to react or mix, and the values include that. These atoms have lost at least half of their shortest bonds to their own crystal, and are bonded to the other: 1 Bi of Bi₃Se₄ (from Se to Ni) and 1 Bi of Bi₃Se₄ (from Se to Ge).", "Alone, the slab of Bi₃Se₄ has rearranged, moving an atom of Bi by 1.8 Å, much as in the joined cell. Its bare levels are that slab's, and the work is measured against it."]}, "run_times": ["structure search with the learned potential PET-MAD and D3 (168 atoms): 338 s on 16 vCPUs (AMD EPYC).", "r²SCAN+rVV10 relaxation of a slab in our DFT code, 3 runs (56 to 168 atoms): 77 to 819 s each on 16 vCPUs (AMD EPYC).", "r²SCAN+rVV10 single point of a slab in our DFT code (168 atoms): 585 s on 60 vCPUs (Intel Xeon).", "r²SCAN+rVV10 single point of a slab in our DFT code, 2 runs (56 to 112 atoms): 178 to 387 s each on 16 vCPUs (Intel Xeon)."]}